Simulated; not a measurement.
{"formula": "SrMoO3", "space_group": "P-1", "property": "electric field gradients and quadrupole couplings", "method": {"name": "r²SCAN+U (U = 2.7 eV on Mo)", "program": "dft", "known_error": "In our tests on 74 crystals, none a known magnet or with a U, 83 quadrupole couplings lay typically 10% from the measured ones, but small ones can be far off, and in four salts with nearly degenerate d orbitals Fe's Mössbauer splittings were mostly 1.6 to 3 times too large."}, "notes": ["The gradients are for atoms at rest. Vzz is the tensor's principal value of largest size. A coupling is the size of eQVzz/h, for the isotope's tabulated quadrupole moment Q (Stone, IAEA, INDC(NDS)-0833, 2021). A site's number counts its element's sites in the structure's order.", "The gradients are those of the magnetic state, whose order, uneven filling of the orbitals or slight distortion can give a site a gradient or an asymmetry that the structure's symmetry forbids. Where it makes a site's atoms differ, the largest is given. An NQR line leaves out the hyperfine field of that order, which would split it.", "The remaining notes are on the crystal's structure and ground state.", "The gap in r²SCAN+U may be too narrow, but a U on Mo or W can also open a gap in a crystal that is really a metal.", "r²SCAN+U can choose the wrong magnetic order, or give one to a crystal that really has none.", "With a U, an order of the d orbitals can distort a crystal far more than it really does."], "caution": "The crystal's structure or ground state is in some doubt; see the notes after the results.", "structure": {"cell": {"a": 5.613, "b": 5.619, "c": 5.651, "alpha": 119.44, "beta": 91.23, "gamma": 118.53}, "sites": [["Sr", "2i", 0.2481, 0.4991, 0.7471], ["Mo", "1a", 0, 0, 0], ["Mo", "1f", 0.5, 0, 0.5], ["O", "2i", 0.2064, 0.9775, 0.271], ["O", "2i", 0.2263, 0.4911, 0.2843], ["O", "2i", 0.3131, 0.0542, 0.8034]], "relaxed_in": "r²SCAN+U (U = 2.7 eV on Mo)", "starting_structure": "a calculated one from the Alexandria database"}, "values": {"sites": {"Sr": {"Vzz_1e21_V_per_m2": -3.23, "asymmetry": 0.73, "isotope": "87Sr", "quadrupole_coupling_size_MHz": 23.8, "highest_NQR_line_MHz": 3.79}, "Mo1": {"Vzz_1e21_V_per_m2": -8.09, "asymmetry": 0.45, "isotope": "95Mo", "quadrupole_coupling_size_MHz": 4.3, "highest_NQR_line_MHz": 1.25}, "Mo2": {"Vzz_1e21_V_per_m2": -7.68, "asymmetry": 0.52, "isotope": "95Mo", "quadrupole_coupling_size_MHz": 4.09, "highest_NQR_line_MHz": 1.17}, "O1": {"Vzz_1e21_V_per_m2": 2.9, "asymmetry": 0.25, "Vzz_axis": "towards a neighbouring Mo", "isotope": "17O", "quadrupole_coupling_size_MHz": 1.79, "highest_NQR_line_MHz": 0.532}, "O2": {"Vzz_1e21_V_per_m2": 4.71, "asymmetry": 0.73, "Vzz_axis": "towards a neighbouring Mo", "isotope": "17O", "quadrupole_coupling_size_MHz": 2.91, "highest_NQR_line_MHz": 0.806}, "O3": {"Vzz_1e21_V_per_m2": 4.78, "asymmetry": 0.72, "Vzz_axis": "towards a neighbouring Mo", "isotope": "17O", "quadrupole_coupling_size_MHz": 2.96, "highest_NQR_line_MHz": 0.82}}}, "ground_state": {"method": "r²SCAN+U", "program": "dft", "energy_above_hull_meV_per_atom": 0, "magnetic_order": "antiferromagnetic"}, "notes_on_the_results": {"notes": ["By Löwdin's projections, O1's p orbital along the axis of Vzz holds 1.60 electrons, and the two across it 1.68 each on average; O2's p orbital along the axis of Vzz holds 1.58 electrons, and the two across it 1.71 each on average; O3's p orbital along the axis of Vzz holds 1.58 electrons, and the two across it 1.71 each on average. These counts move charge from anions to cations, so they compare only between sites with like neighbours, and to about 0.03 electron. In our tests an imbalance of under 0.2 electron followed the gradient poorly.", "The remaining notes are on the crystal's structure and ground state.", "The crystal's relaxation began in space group C2/m with 10 atoms in the primitive cell, and didn't keep that symmetry.", "The electrons with a U may settle in several states, and this is the lowest that a search found in this cell."]}, "run_times": {"this_property": ["r²SCAN+U single point with electric field gradients (20 atoms, 150 k-points, spin-polarised): 41 s on 16 vCPUs (AMD EPYC).", "r²SCAN+U single point (20 atoms, 150 k-points, spin-polarised): 52 s on 16 vCPUs (AMD EPYC).", "Together these used 25 vCPU-minutes."]}}